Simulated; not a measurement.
{"formula": "CuAl0.367Sc0.633O2", "space_group": "R-3m", "property": "random alloy", "of": {"alloy": "CuAl1-xScxO2", "x": 0.633}, "method": {"name": "r²SCAN on a special quasirandom cell of 120 atoms, at 0 K and without the entropy of mixing; the gap is HSE06's without spin–orbit coupling, self-consistent on one k-point, plus what a dense mesh adds in the end members, and with degenerate band edges averaged", "program": "The DFT code, and icet 4.0 for the arrangement", "known_error": "In our tests on 80 compounds of Cu or Ag, HSE06 missed the measured gap by 0.35 eV on average, and was usually too narrow; in 15 alloys, mostly of tetrahedral semiconductors, its bowing was 0.2 eV off on average."}, "notes": ["A point with no name holds a band edge of an end member, and in the alloy may lie on a valley's slope.", "The distances are means over each shared site's 6 nearest atoms.", "Our list of phases has no other structure of this formula, so none was compared.", "r²SCAN binds monovalent Cu in oxides too weakly against divalent Cu and the metal, by about 0.1 eV for each Cu atom in our test against measurement. So it makes Cu₂O unstable against CuO and Cu, though the real one is stable.", "Coordinates of k are in the reciprocal axes of the conventional cell."], "values": {"band_gap_eV": 3.54, "band_gap_with_spin_orbit_eV": 3.53, "gap_type": "indirect", "valence_top_at": "near k = (0.32, 0.33, 0.34)", "conduction_bottom_at": "zone-boundary point k = (0.5, 0, 0.5)", "least_direct_gap_eV": 3.65, "gaps_to_the_conduction_edge_at_other_points_eV": {"near k = (0.46, 0, 1.02)": 3.59, "Γ": 3.74}, "bowing_at_this_x_eV": 0.8, "end_members_gaps_in_this_structure_eV": {"CuAlO2": 3.5, "CuScO2": 3.6}, "mixing_energy_meV_per_atom": 38.0, "interaction_parameter_eV_per_shared_site": 0.654, "formation_energy_eV_per_atom": -2.442, "density_g_per_cm3": 4.77, "volume_Å3_per_atom": 11.64, "volume_above_vegards_law_percent": 0.1, "mean_nearest_neighbour_distances_Å": {"Al–O": 1.94, "Sc–O": 2.1}}, "structure": {"cell": {"a": 3.083, "c": 16.973}, "sites": [["Cu", "3a", 0, 0, 0], [{"Al": 0.367, "Sc": 0.633}, "3b", 0, 0, 0.5], ["O", "6c", 0, 0, 0.1079]], "relaxed_in": "r²SCAN", "starting_structure": "one between the relaxed CuAlO2 and CuScO2, both begun in the structure of CuAlO2, which is a calculated one from the Materials Project"}, "ground_state": {"method": "r²SCAN", "program": "dft", "energy_above_hull_meV_per_atom": 46}, "notes_on_the_results": {"notes": ["The bowing is of the gap from near k = (0.32, 0.33, 0.34) to zone-boundary point k = (0.5, 0, 0.5), which is 3.94 eV in CuAlO2 and 3.60 in CuScO2.", "Among measured and predicted phases the hull is of Sc2O3 (Ia-3), CuAlO2 (P6_3/mmc), CuO (C2/c) and Cu, and lies 8 meV per atom below the end members in this structure, from which the mixing energy is taken.", "The structure is the supercell's average, in CuAlO2's symmetry, and the atoms lie up to 0.27 Å from its sites. A learned potential took the relaxation's first steps, and DFT finished it.", "The formation energy is relative to fcc Cu, hcp Sc (ferromagnetic in r²SCAN, unlike the real metal; the moments lower it by about 40 meV per atom), fcc Al and O₂ molecules."]}, "run_times": {"this_property": ["r²SCAN single point, 7 runs (4 atoms): from 5 s (1,323 k-points) to 7 s (864 k-points) on 4 vCPUs, summing to 43 s.", "r²SCAN relaxation, 4 runs (4 atoms): from 5 s (256 k-points, 6 steps) to 6 s (100 k-points, 6 steps) on 4 vCPUs, summing to 22 s.", "r²SCAN relaxation (120 atoms, 2×2×2 k-mesh, 4 steps): 95 s on 16 vCPUs (AMD EPYC).", "r²SCAN single point with band energies, 7 runs (4 atoms): from 4 s (196 k-points, bands at 12 k-points) to 5 s (30 k-points, bands at 8 k-points) on 4 vCPUs, summing to 33 s.", "r²SCAN single point with band energies (120 atoms, 1 k-point, bands at 28 k-points): 2.3 min on 16 vCPUs (AMD EPYC).", "The learned potential PET-MAD, first guess at the structure, which DFT may not use (4 atoms): 17 s on 4 vCPUs (Intel Xeon).", "The learned potential PET-MAD, relaxations of the shaken end members, with the choice of their supercell (120 atoms): 64 s on 4 vCPUs (AMD EPYC).", "HSE06 single point with band energies, 4 runs (4 atoms, bands at 8 k-points): from 7 s (30 k-points) to 11 s (256 k-points) on 16 vCPUs (AMD EPYC), summing to 35 s.", "icet and the learned potential PET-MAD, search for a special quasirandom structure, and its relaxation to start DFT from (120 atoms): 70 s on 4 vCPUs (AMD EPYC).", "r²SCAN+SOC single point with band energies, 2 runs (4 atoms, 30 k-points, bands at 8 k-points): 6 to 7 s each on 4 vCPUs (AMD EPYC).", "HSE06 single point with unfolded bands (120 atoms, 1 k-point, bands at 7 k-points): 94 min on 16 vCPUs (Intel Xeon).", "Together these used 27 vCPU-hours.", "Its runs, timed or not, include those on its pure end members."]}}